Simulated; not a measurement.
{"formula": "Zn3MnSe4", "space_group": "P-43m", "property": "Bader charges", "method": {"name": "r²SCAN, with Bader's analysis of the density", "program": "our DFT code", "known_error": "In our tests on over 100 crystals, our DFT code's and VASP's mean charges of an element differed by 0.01 e in the median, and by about 0.3 e at most, in perchlorates, where our DFT code's match a calculation with all the electrons."}, "notes": ["A Bader charge is not an oxidation state: in a salt it's usually smaller, and in an alloy it also counts how the atoms share the space.", "Our own script averages the atoms' charges, and gives any maximum of the density on a bond between two like atoms of a non-metal or metalloid to those atoms.", "The remaining notes are on the crystal's structure and ground state.", "r²SCAN can choose the wrong magnetic order, or give one to a crystal that really has none."], "caution": "The crystal's structure or ground state is in some doubt; see the notes after the results.", "values": {"mean_charges_e": {"Zn": 0.77, "Mn": 1.01, "Se": -0.83}, "mean_basin_volumes_Å3": {"Zn": 14.6, "Mn": 12.8, "Se": 33.0}}, "structure": {"cell": {"a": 5.735}, "sites": [["Zn", "3c", 0, 0.5, 0.5], ["Mn", "1b", 0.5, 0.5, 0.5], ["Se", "4e", 0.2447, 0.2447, 0.2447]], "relaxed_in": "r²SCAN", "starting_structure": "a calculated one from the Alexandria database"}, "ground_state": {"method": "r²SCAN", "program": "our DFT code", "energy_above_hull_meV_per_atom": 123, "magnetic_order": "antiferromagnetic"}, "notes_on_the_results": {"notes": ["The remaining notes are on the crystal's structure and ground state.", "Another structure of this formula, one built by analogy with a form of MgZn₃Se₄, in space group I-42m, lies 110 meV per atom below the crystal.", "Without a U, the gap in r²SCAN of a compound with moments on an open d shell can be several times too narrow."]}, "run_times": {"this_property": ["Our DFT code, r²SCAN single point with Bader charges (16 atoms, 128 k-points, spin-polarised): 46 s on 16 vCPUs (Intel Xeon)."]}}